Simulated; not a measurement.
{"formula": "Ti2ON", "space_group": "P4/mmm", "property": "electric field gradients and quadrupole couplings", "method": {"name": "r²SCAN", "program": "dft", "known_error": "In our tests on 74 crystals, none a known magnet or with a U, 83 quadrupole couplings lay typically 10% from the measured ones, but small ones can be far off, and in four salts with nearly degenerate d orbitals Fe's Mössbauer splittings were mostly 1.6 to 3 times too large."}, "notes": ["The gradients are for atoms at rest. Vzz is the tensor's principal value of largest size. A coupling is the size of eQVzz/h, for the isotope's tabulated quadrupole moment Q (Stone, IAEA, INDC(NDS)-0833, 2021). A site's number counts its element's sites in the structure's order.", "The gradients are those of the magnetic state, whose order, uneven filling of the orbitals or slight distortion can give a site a gradient or an asymmetry that the structure's symmetry forbids. Where it makes a site's atoms differ, the largest is given. An NQR line leaves out the hyperfine field of that order, which would split it."], "caution": "Some of these results are doubtful; see the notes after them.", "structure": {"cell": {"a": 3, "c": 4.247}, "sites": [["Ti", "1a", 0, 0, 0], ["Ti", "1d", 0.5, 0.5, 0.5], ["O", "1b", 0, 0, 0.5], ["N", "1c", 0.5, 0.5, 0]], "relaxed_in": "r²SCAN", "starting_structure": "an ordered model of a disordered alloy, made by putting other elements into a structure from the Materials Project or the Crystallography Open Database and relaxing it with the learned potential PET-OMat"}, "values": {"sites": {"Ti1": {"Vzz_1e21_V_per_m2": 4.88, "asymmetry": 0.0, "isotope": "49Ti", "quadrupole_coupling_size_MHz": 29.2, "highest_NQR_line_MHz": 6.25}, "Ti2": {"Vzz_1e21_V_per_m2": -4.65, "asymmetry": 0.0, "isotope": "49Ti", "quadrupole_coupling_size_MHz": 27.8, "highest_NQR_line_MHz": 5.96}, "O": {"Vzz_1e21_V_per_m2": -0.08, "asymmetry": 0.36, "isotope": "17O", "quadrupole_coupling_size_MHz": 0.049, "highest_NQR_line_MHz": 0.014}, "N": {"Vzz_1e21_V_per_m2": 0.06, "asymmetry": 0.12, "Vzz_axis": "along c (towards a neighbouring Ti)", "isotope": "14N", "quadrupole_coupling_size_MHz": 0.029, "highest_NQR_line_MHz": 0.023}}}, "ground_state": {"method": "r²SCAN", "program": "dft", "energy_above_hull_meV_per_atom": 130, "magnetic_order": "antiferromagnetic", "kind_of_order_is_decided_in_this_method": false}, "notes_on_the_results": {"notes": ["By Löwdin's projections, N's p orbital along the axis of Vzz holds 1.45 electrons, and the two across it 1.45 each on average. These counts move charge from anions to cations, so they compare only between sites with like neighbours, and to about 0.03 electron. In our tests an imbalance of under 0.2 electron followed the gradient poorly.", "At Ti1, Ti2 and O, a coarser mesh of k-points may change the gradient by up to a quarter, or by 0.04 × 10²¹ V/m² where it is small.", "The remaining notes are on the crystal's structure and ground state.", "The magnetic order is undecided, since the lowest states are too close to rank with confidence. Only some starts reach its moments, and DFT often gives such a metal moments that the real one lacks, so this one's may not be real."]}, "run_times": {"this_property": ["r²SCAN single point with electric field gradients, 2 runs (8 atoms, spin-polarised): 18 s (2,448 k-points) and 44 s (5,632 k-points) on 16 vCPUs (AMD EPYC).", "r²SCAN single point (8 atoms, 2,662 k-points, spin-polarised): 29 s on 16 vCPUs (AMD EPYC).", "Together these used 24 vCPU-minutes."]}}